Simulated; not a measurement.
{"material": "amorphous Hf₈₅Si₁₀Al₅ oxide", "nominal_atomic_percent": {"Al": 1.68, "Hf": 28.57, "O": 66.39, "Si": 3.36}, "how_its_cells_were_made": "The learned potential PET-MAD-S 1.6 cooled 6 melts of about 100 atoms (starting temperature 4200 to 4500 K) at 93 to 98 K/ps, with its pressure corrected to DFT's, to 45% of their starting temperature, and then to 300 K in a few ps. VASP, in r²SCAN+rVV10 without spin, then relaxed each glass's atoms and volume at 0 K. Springs kept the hot anions from pairing. So fast a quench leaves more disorder than a real glass has, and the composition may really crystallise or unmix.", "cell": "Number 1 of 6. One cell's values scatter about the glass's.", "atoms_in_the_cell": {"Al": 2, "Hf": 29, "O": 67, "Si": 3}, "structure": {"method": "A learned potential's quench, last relaxed in r²SCAN+rVV10 by our DFT code.", "cubic_cell_side_angstrom": 10.629, "positions_angstrom": {"Al": [[0.24, 6.32, 5.18], [5.04, 8.59, 4.17]], "Hf": [[3.34, 3.84, 9.36], [10.37, 9.05, 7.43], [7.3, 10.61, 4.18], [1.29, 5.84, 7.84], [1.71, 1.25, 1.92], [9.4, 3.25, 4.06], [9.43, 3.7, 7.37], [2.06, 3.59, 4.56], [2.06, 8.74, 2.97], [10.56, 0.11, 4.41], [1.28, 8.59, 10.19], [6.32, 4.27, 8.01], [9.65, 6.31, 10.47], [8.31, 7.62, 3.17], [6.11, 3.64, 4.74], [6.49, 1.58, 9.74], [1.55, 1.84, 7.26], [3.51, 10.57, 9.1], [7.64, 6.77, 6.34], [4.03, 5.79, 6.03], [4.73, 1.13, 6.13], [0.92, 5.85, 2.27], [7.21, 4.2, 1.7], [6.49, 9.44, 7.73], [9.63, 3.29, 0.02], [4.74, 9.55, 1.35], [2.85, 8.91, 6.4], [4.32, 7.12, 9.08], [8.64, 9.59, 0.19]], "O": [[0.28, 4.84, 0.7], [3.11, 2.41, 2.97], [8.43, 8.47, 7.26], [0.7, 2.03, 3.59], [7.65, 4.38, 3.64], [0.79, 7.68, 6.38], [3.32, 8.79, 10.33], [10.55, 1.93, 8.68], [4.51, 9.87, 5.37], [3.92, 7.54, 5.15], [4.44, 9.01, 8.08], [1.79, 9.66, 4.76], [3.05, 10.4, 2.01], [2.97, 0.27, 7.06], [8.84, 1.28, 4.04], [7.87, 2.85, 8.7], [6.12, 5.4, 5.9], [5.82, 5.8, 9.94], [10.18, 10.0, 9.22], [4.89, 0.44, 10.61], [0.24, 4.74, 3.97], [0.2, 7.25, 8.98], [10.32, 5.4, 6.65], [5.76, 9.93, 3.03], [0.14, 0.14, 6.48], [5.26, 3.12, 9.34], [10.16, 4.66, 9.09], [6.7, 7.92, 4.52], [6.08, 7.4, 7.6], [7.95, 9.29, 2.0], [6.93, 10.5, 6.11], [9.13, 3.33, 2.01], [5.3, 3.97, 2.51], [9.1, 9.37, 4.31], [7.0, 2.43, 0.79], [2.71, 5.88, 9.64], [3.37, 3.48, 0.66], [9.29, 0.95, 0.19], [8.22, 4.88, 0.08], [8.23, 3.4, 5.77], [5.96, 1.64, 4.42], [1.5, 0.05, 10.49], [9.55, 6.5, 2.02], [2.03, 5.36, 5.72], [5.68, 2.92, 6.65], [4.12, 4.22, 4.78], [2.79, 1.87, 8.95], [8.01, 5.34, 7.7], [0.7, 2.19, 0.43], [7.97, 7.53, 10.21], [6.87, 6.44, 1.8], [5.59, 8.12, 0.11], [3.0, 7.04, 7.45], [4.0, 8.17, 2.73], [1.68, 7.49, 1.32], [7.28, 10.23, 9.41], [0.6, 10.24, 2.53], [2.92, 2.26, 5.78], [5.34, 0.67, 8.05], [9.07, 6.73, 4.85], [1.0, 7.22, 3.81], [4.43, 5.08, 7.94], [1.78, 9.23, 8.26], [10.14, 8.37, 0.51], [0.24, 2.88, 5.98], [1.85, 3.88, 7.93], [2.64, 4.82, 2.77]], "Si": [[3.73, 3.72, 2.19], [0.1, 0.86, 9.96], [6.62, 6.88, 0.25]]}}, "density": {"method": "The volume that VASP's r²SCAN+rVV10 gave after the learned potential's quench.", "known_error": "It was 4% from the measured density (root mean square) in 45 oxide glasses and dense films.", "g_per_cm3": 8.83}, "thermal_conductivity": {"method": "Calculated by the harmonic theory of Allen and Feldman, in r²SCAN+rVV10 without spin, by our plane-wave PAW DFT code. That relaxed the cell's atoms again at its volume, to 0.003 eV/Å, and found its force constants by perturbation theory, at 500 eV and Γ. They were interpolated to 4×4×4 wavevectors, with the long-ranged forces of the Born charges. A mode's diffusivity sums its couplings to the others by the heat flux, and we gave that sum's delta function a Gaussian's standard deviation of 1.2 meV, which is four spacings of the lower half of the modes. The modes have Bose–Einstein statistics, and the structure is frozen at every temperature. Anharmonicity, the long free paths of sound waves, any electrons' heat and a film's interfaces are left out.", "known_error": "It usually reads low, and it failed its check on films. For about 55 bulk oxide glasses at room temperature, it gave a median 0.8 of the measured value, and 0.65 to 1.1 for eight in ten. About a quarter of those were measured as diffusivities, which we multiplied by our own heat capacities. For 19 oxide and nitride films the median was 0.8 too, but that range was 0.5 to 1.6, and it predicted the changes between one laboratory's films no better than assuming none. In–Zn and In–Ga–Zn oxides read 0.45 to 0.75, and no oxide of Hf or Zr could be checked. Other temperatures are nearly unchecked, and the cold values can be much lower still, as Si₃N₄'s was at 100 K.", "at_300_k_w_per_m_k": 0.818, "along_x_y_and_z_at_300_k_w_per_m_k": [0.827, 0.83, 0.799], "by_temperature_w_per_m_k": {"100 K": 0.386, "150 K": 0.54, "200 K": 0.662, "250 K": 0.752, "300 K": 0.818, "400 K": 0.903, "500 K": 0.95, "600 K": 0.979}}, "dielectric_response": {"method": "Perturbation theory in r²SCAN+rVV10 by our DFT code, on a shifted 2×2×2 mesh, with the ions' part from the harmonic modes at Γ. One soft mode can dominate that part in a cell.", "known_error": "These weren't themselves checked against measurements. In 356 oxide cells both constants were a median 2% above those of a method in VASP, whose static constant erred by about 25% against measured oxides. That one was 1.6 to 1.8 times too high for five of nine films with much La or Zr, and only 0.4 to 0.6 of the four highest measured constants, those of Nb₂O₅, SrTa₂O₆, LaLuO₃ and a bismuth borate.", "electronic_dielectric_constant": 4.22, "static_dielectric_constant": 19.7, "mean_born_charges_e": {"Al": 3.19, "Hf": 4.98, "O": -2.41, "Si": 3.57}}, "run_times": ["r²SCAN+rVV10 relaxation, perturbation theory with a field and Allen–Feldman sums in our DFT code (101 atoms): 846 s on 16 vCPUs (AMD EPYC)."]}